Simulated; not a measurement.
{"formula": "C15H15Cl5Cu5N3S3", "space_group": "Cm", "property": "surface energy and band edges", "of": {"face": "(2 0 1)", "terminations": ["4 H, with C2N2 at 0.38 Å, 2 Cl (out of Cu2Cl2) at 0.59 Å, C4H4 at 0.81 Å, CuC4 at 1.29 Å, Cu2H at 1.42 Å, C2NH4 (out of C2NH4Cl2) at 1.60 Å, C3H2S2 (out of C3H2S2Cl) at 1.80 Å and S at 2.08 Å beneath it as cut", "Cl (out of C3H2S2Cl), with 2 Cl (out of C2NH4Cl2) at 0.17 Å, 2 Cu (out of Cu2Cl2) at 1.19 Å and S at 2.82 Å beneath it as cut"]}, "method": {"name": "r²SCAN+rVV10 on a slab", "program": "dft"}, "notes": ["The cut isn't flat, but goes round some atoms.", "The cut breaks 0.6 Cu–Cl (2.41 Å) and 0.6 Cu–S (2.38 Å) bonds per nm², besides 2.3 H···Cl (2.36 Å) hydrogen bonds, for the two new faces together.", "The slab's two sides differ, so its energy and stress are their means, and any pair of numbers is in the order of the terminations.", "The slab is bare and stoichiometric. A learned potential (PET-OMat) chose its cut.", "The remaining notes are on the crystal's structure and ground state.", "r²SCAN binds monovalent Cu in halides too weakly against divalent Cu and the metal, by 0.3 to 0.5 eV for each Cu atom in our tests against measurement. So it makes the real CuCl, CuBr and CuI unstable, and halides with less Cu too stable.", "r²SCAN+rVV10 puts Cu's and Ag's filled d levels too high, so such a compound's gap is typically 0.6 to 1.1 eV too narrow, and can close."], "caution": "Some of these results are doubtful; see the notes after them.", "values": {"mean_surface_energy_J_per_m2": null, "ionisation_energy_eV": null, "electron_affinity_eV": null}, "structure": {"cell": {"a": 10.654, "b": 20.522, "c": 5.275, "beta": 107}, "sites": [["N", "2a", 0, 0, 0], ["N", "4b", 0.0169, 0.2301, 0.3301], ["H", "2a", 0.0693, 0, 0.9009], ["H", "4b", 0.0181, 0.1909, 0.4514], ["H", "4b", 0.1515, 0.1851, 0.1748], ["H", "4b", 0.1674, 0.281, 0.8933], ["H", "4b", 0.3294, 0.3949, 0.2508], ["H", "4b", 0.3806, 0.123, 0.1966], ["H", "4b", 0.3814, 0.2226, 0.4742], ["H", "4b", 0.4954, 0.3997, -0.0033], ["Cu", "2a", 0.5032, 0, 0.061], ["Cu", "4b", 0.1904, 0.4086, 0.6488], ["Cu", "4b", 0.3326, 0.0626, 0.6409], ["C", "2a", 0.8156, 0, 0.2699], ["C", "4b", 0.0257, 0.3373, 0.0257], ["C", "4b", 0.0952, 0.2291, 0.1712], ["C", "4b", 0.1017, 0.282, 0.0162], ["C", "4b", 0.3625, 0.4413, 0.1962], ["C", "4b", 0.4409, 0.2182, 0.3404], ["C", "4b", 0.4424, 0.1643, 0.1883], ["C", "4b", 0.4554, 0.4427, 0.0619], ["S", "2a", 0.694, 0, 0.4351], ["S", "4b", 0.0338, 0.4074, 0.8429], ["Cl", "2a", 0.33, 0, 0.2697], ["Cl", "4b", 0.1519, 0.1054, 0.6812], ["Cl", "4b", 0.3167, 0.3226, 0.6618]], "relaxed_in": "r²SCAN+rVV10", "starting_structure": "a measured one from the Crystallography Open Database", "slab": {"atoms": 276, "thickness_A": 18.9, "surface_cell": {"a": 13.34, "b": 13.34, "gamma": 100.6}}}, "ground_state": {"method": "r²SCAN+rVV10", "program": "dft", "energy_above_hull_meV_per_atom": 190, "magnetic_order": "none"}, "notes_on_the_results": {"notes": ["As cut, the slab seems to have an electric field inside, from a polar cut or from charge that passes between its sides, and it wasn't relaxed. Another termination of this face needn't have one. Such a field tilts a slab's levels, and makes its energy depend on its thickness. So its figures are unreliable, and none is given as a value.", "The remaining notes are on the crystal's structure and ground state.", "Its volume ends 6% smaller than in the measured structure from which it began. The calculation leaves out thermal and zero-point expansion."], "on_the_method": {"known_error": "None applies, since it gives no value."}}, "run_times": {"this_property": ["The learned potential PET-OMat, first guess at the structure, which DFT may not use (46 atoms): 23 s on 4 vCPUs (AMD EPYC).", "The learned potential PET-OMat, screening and relaxations of candidate slabs, 8 runs: from 7 s (at most 128 atoms) to 12 min (at most 200 atoms, 11 faces) on 16 vCPUs, summing to 42 min.", "r²SCAN+rVV10 single point, 23 runs: from 9 s (46 atoms, 24 k-points) to 17 min (276 atoms, 25 k-points, cell with vacuum) on 16 vCPUs, summing to 77 min.", "r²SCAN+rVV10 relaxation in a fixed cell, 2 runs (8 k-points, cell with vacuum): 76 s (138 atoms, 11 steps) and 1.8 min (92 atoms, 15 steps) on 16 vCPUs (AMD EPYC).", "r²SCAN+rVV10 single point with band energies, 3 runs: from 8 s (46 atoms, 12 k-points, bands at 1 k-point) to 3.8 min (138 atoms, 8 k-points, bands at 22 k-points, cell with vacuum) on 16 vCPUs, summing to 4.2 min.", "HSE06 single point with band energies (46 atoms, 20 k-points, bands at 2 k-points): 61 s on 32 vCPUs (Intel Xeon).", "HSE06 single point (92 atoms, 6 k-points, cell with vacuum): 4.4 min on 16 vCPUs (Intel Xeon).", "Together these used 35 vCPU-hours.", "These runs were for 8 cuts of its faces together."]}}